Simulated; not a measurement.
{"formula": "Sn3(PO4)2", "space_group": "C2/c", "property": "electric field gradients and quadrupole couplings", "method": {"name": "r²SCAN", "program": "dft", "known_error": "In our tests on 74 crystals, 83 quadrupole couplings of various elements lay typically 10% from the measured ones, and within 25% four times in five, though small ones can be far off."}, "notes": ["The gradients are for atoms at rest. Vzz is the tensor's principal value of largest size. A coupling is the size of eQVzz/h, for the isotope's tabulated quadrupole moment Q (Stone, IAEA, INDC(NDS)-0833, 2021). A site's number counts its element's sites in the structure's order.", "Spin–orbit coupling is left out, which can move the gradients at and beside Sn. In our tests it moved some heavy elements' by next to nothing, and Bi's in Bi₂Se₃ by over half.", "The remaining notes are on the crystal's structure and ground state.", "The gap in r²SCAN is typically 20 to 30% too narrow, by our tests."], "caution": "Some of these results are doubtful; see the notes after them.", "values": {"sites": {"Sn1": {"Vzz_1e21_V_per_m2": 20.9, "asymmetry": 0.91}, "Sn2": {"Vzz_1e21_V_per_m2": -23.9, "asymmetry": 0.21}, "P": {"Vzz_1e21_V_per_m2": 1.3, "asymmetry": 0.8}, "O1": {"Vzz_1e21_V_per_m2": 9.44, "asymmetry": 0.27, "Vzz_axis": "towards a neighbouring P", "isotope": "17O", "quadrupole_coupling_size_MHz": 5.84, "highest_NQR_line_MHz": 1.73}, "O2": {"Vzz_1e21_V_per_m2": 9.88, "asymmetry": 0.2, "Vzz_axis": "towards a neighbouring P", "isotope": "17O", "quadrupole_coupling_size_MHz": 6.11, "highest_NQR_line_MHz": 1.82}, "O3": {"Vzz_1e21_V_per_m2": 8.38, "asymmetry": 0.73, "Vzz_axis": "towards a neighbouring P", "isotope": "17O", "quadrupole_coupling_size_MHz": 5.19, "highest_NQR_line_MHz": 1.44}, "O4": {"Vzz_1e21_V_per_m2": 9.04, "asymmetry": 0.32, "Vzz_axis": "at 12° to its shortest bond (to P)", "isotope": "17O", "quadrupole_coupling_size_MHz": 5.59, "highest_NQR_line_MHz": 1.65}}}, "structure": {"cell": {"a": 11.91, "b": 8.5, "c": 9.296, "beta": 118.34}, "sites": [["Sn", "4e", 0, 0.0871, 0.25], ["Sn", "8f", 0.1454, 0.4579, 0.9504], ["P", "8f", 0.2351, 0.2062, 0.6901], ["O", "8f", 0.1188, 0.2738, 0.244], ["O", "8f", 0.1593, 0.3559, 0.6152], ["O", "8f", 0.192, 0.0735, 0.5586], ["O", "8f", 0.2113, 0.1573, 0.833]], "relaxed_in": "r²SCAN", "starting_structure": "a guess, made by putting other elements into another crystal's structure, and relaxing or resizing it with learned potentials"}, "ground_state": {"method": "r²SCAN", "program": "dft", "energy_above_hull_meV_per_atom": 23, "magnetic_order": "none"}, "notes_on_the_results": {"notes": ["By Löwdin's projections, O1's p orbital along the axis of Vzz holds 1.53 electrons, and the two across it 1.78 each on average; O2's p orbital along the axis of Vzz holds 1.52 electrons, and the two across it 1.79 each on average; O4's p orbital along the axis of Vzz holds 1.53 electrons, and the two across it 1.77 each on average. These counts move charge from anions to cations, so they compare only between sites with like neighbours, and to about 0.03 electron. In our tests such counts followed large changes of a gradient, but not always those of about 10%.", "Where the asymmetry is near 1, Vzz's sign and axis say little.", "The remaining notes are on the crystal's structure and ground state.", "The crystal lies 23 meV per atom above another structure of this formula, a measured one (COD 2106762) in space group P2_1/c."]}, "run_times": {"this_property": ["r²SCAN single point with electric field gradients (26 atoms, 100 k-points): 11 s on 16 vCPUs (AMD EPYC).", "r²SCAN single point (26 atoms, 100 k-points): 15 s on 16 vCPUs (AMD EPYC).", "Together these used 6.9 vCPU-minutes."]}}